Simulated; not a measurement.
{"formula": "MnCr2MoO8", "space_group": "Cmmm", "property": "Bader charges", "method": {"name": "r²SCAN+U (U = 1.7 eV on Mn, 1 eV on Cr and 2.7 eV on Mo), with Bader's analysis of the density", "program": "our DFT code", "known_error": "In our tests on over 100 crystals, our DFT code's and VASP's mean charges of an element differed by 0.01 e in the median, and by about 0.3 e at most, in perchlorates, where our DFT code's match a calculation with all the electrons."}, "notes": ["Sites are numbered by element in the order of the structure's list, and are given only where an element's atoms differ by 0.05 e or more.", "A Bader charge is not an oxidation state: in a salt it's usually smaller, and in an alloy it also counts how the atoms share the space.", "Our own script averages the atoms' charges, and gives any maximum of the density on a bond between two like atoms of a non-metal or metalloid to those atoms.", "Electrons between the atoms, as in an electride, count as an atom's unless the density has a maximum there.", "The remaining notes are on the crystal's structure and ground state.", "r²SCAN+U can choose the wrong magnetic order, or give one to a crystal that really has none."], "caution": "The crystal's structure or ground state is in some doubt; see the notes after the results.", "values": {"mean_charges_e": {"Mn": 2.03, "Cr": 2.01, "Mo": 2.72, "O": -1.1}, "charges_of_unlike_sites_e": {"O1": -1.06, "O2": -1.14, "O3": -1.1}, "mean_basin_volumes_Å3": {"Mn": 6.8, "Cr": 7.2, "Mo": 9.1, "O": 11.2}}, "structure": {"cell": {"a": 6.33, "b": 6.382, "c": 5.951}, "sites": [["Mn", "2a", 0, 0, 0], ["Cr", "4l", 0, 0.5, 0.2427], ["Mo", "2d", 0, 0, 0.5], ["O", "4g", 0.303, 0, 0], ["O", "4h", 0.3038, 0, 0.5], ["O", "8n", 0, 0.1947, 0.2452]], "relaxed_in": "r²SCAN+U (U = 1.7 eV on Mn, 1 eV on Cr and 2.7 eV on Mo)", "starting_structure": "a calculated one from the Alexandria database"}, "ground_state": {"method": "r²SCAN+U", "program": "our DFT code", "energy_above_hull_meV_per_atom": 38, "magnetic_order": "ferromagnetic"}, "notes_on_the_results": {"notes": ["The remaining notes are on the crystal's structure and ground state.", "The crystal comes out as a metal with its U, which suits insulators: a U favours moments, and an order of charges or orbitals that would open a gap can be missed."]}, "run_times": {"this_property": ["Our DFT code, r²SCAN+U single point with Bader charges (12 atoms, 720 k-points, spin-polarised): 42 s on 16 vCPUs (AMD EPYC)."]}}